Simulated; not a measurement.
{"formula": "MgTi2Sn", "space_group": "P4/mmm", "property": "plasma frequency and Fermi velocity", "method": {"name": "r²SCAN", "program": "The DFT code and BoltzTraP2 26.3.1", "known_error": "In our tests on 28 metals, its plasma frequencies missed the measured ones by 13% in the median and were mostly too high, most of all in the magnets Fe and FeSn, at 1.7 and 2.6 times the measured."}, "notes": ["BoltzTraP2 interpolated the bands from 576 irreducible k-points. The sums over the Fermi surface are at 300 K, without spin–orbit coupling, averaged over magnetic domains. The plasma frequency is Drude's, unscreened. All electrons are taken to have one mean free path λ, which isn't calculated. Correlations that make electrons heavier are left out.", "These are the figures of the magnetic order that is given, and can change much with that order.", "The remaining notes are on the crystal's structure and ground state.", "r²SCAN can give a metal moments that are too large, or that the real one lacks, and can choose the wrong order."], "caution": "The crystal's structure or ground state is in some doubt; see the notes after the results.", "values": {"plasma_frequency_eV": 2.49, "rms_fermi_velocity_1e5_m_per_s": 2.72, "resistivity_times_mean_free_path_1e-16_ohm_m2": 24.4, "lowest_plasma_frequency_eV": 2.32, "highest_plasma_frequency_eV": 2.8, "resistivity_times_mean_free_path_along_best_axis_1e-16_ohm_m2": 17.1, "resistivity_times_mean_free_path_along_worst_axis_1e-16_ohm_m2": 31.0}, "structure": {"cell": {"a": 4.178, "c": 4.378}, "sites": [["Mg", "1a", 0, 0, 0], ["Ti", "2e", 0, 0.5, 0.5], ["Sn", "1c", 0.5, 0.5, 0]], "relaxed_in": "r²SCAN", "starting_structure": "a calculated one from the Alexandria database"}, "ground_state": {"method": "r²SCAN", "program": "dft", "energy_above_hull_meV_per_atom": 87, "magnetic_order": "antiferromagnetic"}, "notes_on_the_results": {"notes": ["The plasma frequency is 2.32 eV in the ab plane and 2.80 along c, with a root mean square of 2.49. On their own k-mesh, these sums have 0.61 states per eV and atom at the Fermi level.", "The resistivity times λ is 31.0 × 10⁻¹⁶ Ω m² in the ab plane and 17.1 along c, with a harmonic mean of 24.4.", "The remaining notes are on the crystal's structure and ground state.", "In its magnetic order, a distortion strains the crystal by up to 0.5%, which is averaged out in the structure that is given."]}, "run_times": {"this_property": ["r²SCAN single point with band energies, 5 runs (8 atoms, 1,408 k-points, spin-polarised): from 33 s (bands at 96 k-points) to 61 s (bands at 576 k-points) on 16 vCPUs (Intel Xeon), summing to 3.4 min.", "BoltzTraP2, band interpolation and Boltzmann transport, 3 runs (8 atoms): from 3 s (14 bands, 96 irreducible k-points) to 5 s (16 bands, 576 irreducible k-points) on 4 vCPUs (AMD EPYC), summing to 13 s.", "Together these used 54 vCPU-minutes."]}}